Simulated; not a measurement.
{"formula": "LaZr2", "space_group": "Cmcm", "property": "plasma frequency and Fermi velocity", "method": {"name": "r²SCAN", "program": "The DFT code and BoltzTraP2 26.3.1", "known_error": "In our tests on 28 metals, its plasma frequencies missed the measured ones by 13% in the median and were mostly too high, most of all in the magnets Fe and FeSn, at 1.7 and 2.6 times the measured."}, "notes": ["BoltzTraP2 interpolated the bands from 1480 irreducible k-points. The sums over the Fermi surface are at 300 K, without spin–orbit coupling. The plasma frequency is Drude's, unscreened. All electrons are taken to have one mean free path λ, which isn't calculated. Correlations that make electrons heavier are left out."], "structure": {"cell": {"a": 3.337, "b": 18.692, "c": 5.333}, "sites": [["La", "4c", 0, 0.0613, 0.25], ["Zr", "4c", 0, 0.3663, 0.25], ["Zr", "4c", 0, 0.7261, 0.25]], "relaxed_in": "r²SCAN", "starting_structure": "a calculated one from the Alexandria database"}, "values": {"plasma_frequency_eV": 2.62, "rms_fermi_velocity_1e5_m_per_s": 3.46, "resistivity_times_mean_free_path_1e-16_ohm_m2": 27.2, "lowest_plasma_frequency_eV": 1.48, "highest_plasma_frequency_eV": 3.32, "resistivity_times_mean_free_path_along_best_axis_1e-16_ohm_m2": 17.4, "resistivity_times_mean_free_path_along_worst_axis_1e-16_ohm_m2": 77.4}, "ground_state": {"method": "r²SCAN", "program": "dft", "energy_above_hull_meV_per_atom": 113, "magnetic_order": "none"}, "notes_on_the_results": {"notes": ["The plasma frequency is 3.32 eV along a, 2.71 along c and 1.48 along b, with a root mean square of 2.62. On their own k-mesh, these sums have 0.61 states per eV and atom at the Fermi level.", "The resistivity times λ is 17.4 × 10⁻¹⁶ Ω m² along a, 25.1 along c and 77.4 along b, with a harmonic mean of 27.2."]}, "run_times": {"this_property": ["r²SCAN single point with band energies (6 atoms, 336 k-points, bands at 96 k-points): 23 s on 4 vCPUs (Intel Xeon).", "r²SCAN single point with band energies, 6 runs (6 atoms, 336 k-points): from 6 s (bands at 320 k-points) to 26 s (bands at 1,480 k-points) on 16 vCPUs (AMD EPYC), summing to 63 s.", "BoltzTraP2, band interpolation and Boltzmann transport, 4 runs (6 atoms, 6 bands): from 3 s (96 irreducible k-points) to 11 s (1,480 irreducible k-points) on 4 vCPUs (Intel Xeon), summing to 22 s.", "Together these used 20 vCPU-minutes."]}}